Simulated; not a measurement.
{"formula": "Cs2LiWF6", "space_group": "Pmmn", "property": "relaxed structure and formation energy", "method": {"name": "r²SCAN+U (U = 3 eV on W)", "program": "dft", "known_error": "On oxides and halides with a U in our tests, it missed measured formation enthalpies by 0.03 eV per atom and volumes by 1% on average. Its competing phases and elements may have used any of our builds. Put on one zero, their energies agreed within 0.13 meV per atom in nine of ten, but about one magnetic run in fifty ended in another state."}, "notes": ["A learned potential took the relaxation's first steps, and DFT finished it. No distortion of lower symmetry was looked for, except any that an order of spins or orbitals brings, so the crystal may be unstable against one.", "The values with spin–orbit coupling rest on a further run, with no atom moved and the spins started along c. All the others leave it out.", "The hull is built from a list of measured and predicted phases of these elements, in the same method. Most of those were relaxed by a learned potential and then loosely by DFT, which in a few left the potential's cell as it was.", "The energies of the metals with a U, and of O₂, F₂ and Cl₂, each have a shift that is fitted to measured formation enthalpies.", "In our tests on fluorides of Cr and Co, the method favoured the metal's higher valence by about 0.2 eV per metal atom, which bears on the energy above the hull.", "A label such as F1 counts that element's sites, in the structure's order.", "The formation energy is relative to bcc Cs, bcc Li, W's fitted energy and F₂'s fitted energy.", "Our list of phases has no other structure of this formula, so none was compared.", "The formation energy isn't corrected for spin–orbit coupling.", "The gap in r²SCAN+U may be too narrow, but a U on Mo or W can also open a gap in a crystal that is really a metal.", "The magnetic orders were compared without spin–orbit coupling, which is strong on W, and can change which is lowest.", "r²SCAN+U can choose the wrong magnetic order, or give one to a crystal that really has none."], "caution": "Some of these results are doubtful; see the notes after them.", "values": {"formation_energy_eV_per_atom": -2.902, "energy_above_hull_meV_per_atom": 39, "band_gap_eV": 4.0, "gap_is_direct": true, "least_direct_gap_eV": 4.0, "density_g_per_cm3": 5.53, "volume_Å3_per_atom": 17.13, "magnetic_order": "ferromagnetic", "kind_of_order_is_decided_in_this_method": false, "net_moment_μB_per_formula_unit": 3.0, "band_gap_with_spin_orbit_eV": 3.91, "dimensions_of_bonding": 3, "is_polar": false, "nearest_neighbours_Å": {"Li–F": 1.94, "W–F": 2.06, "Cs–F": 2.95}, "neighbours": {"Cs": "12 F at 2.95 to 3.35 Å [distorted CsF₁₂ cuboctahedron]", "Li": "4 F (2 at 1.94 and 2 at 1.98 Å) [LiF₄, with angles of 98, 115 and 152°]", "W": "6 F (2 at 2.06, 2 at 2.10 and 2 at 2.11 Å) [WF₆ octahedron, angles 87 to 95°]", "F1": "1 Li at 1.98 Å, 1 W at 2.10 Å and 4 Cs (2 at 3.22, 1 at 3.32 and 1 at 3.35 Å)", "F2": "1 Li at 1.94 Å, 1 W at 2.11 Å and 4 Cs (2 at 3.13 and 2 at 3.19 Å)", "F3": "1 W at 2.06 Å and 4 Cs (2 at 2.95 and 2 at 3.05 Å)"}, "shortest_distances_of_other_pairs_Å": {"Cs–Li": 3.51, "Cs–W": 3.83, "Cs–Cs": 3.89}, "lowest_mixture_of_other_formulas": [{"formula": "Cs2WF6", "space_group": "P-3m1", "share_of_atoms": 0.675, "formation_energy_eV_per_atom": -2.988, "structure_is_from": "our own calculations"}, {"formula": "CsLiF2", "space_group": "C2/c", "share_of_atoms": 0.2, "formation_energy_eV_per_atom": -3.029, "structure_is_from": "the Materials Project"}, {"formula": "LiF", "space_group": "Fm-3m", "share_of_atoms": 0.1, "formation_energy_eV_per_atom": -3.182, "structure_is_from": "the Materials Project"}, {"formula": "W", "share_of_atoms": 0.025}], "energy_above_that_mixture_meV_per_atom": 39}, "structure": {"origin_choice": 2, "cell": {"a": 6.391, "b": 8.043, "c": 6.664}, "sites": [["Cs", "4e", 0.25, 0.5081, 0.2242], ["Li", "2a", 0.25, 0.25, 0.6494], ["W", "2b", 0.25, 0.75, 0.7202], ["F", "4e", 0.25, 0.011, 0.7225], ["F", "4f", 0.5055, 0.25, 0.4933], ["F", "4f", 0.5282, 0.25, 0.0562]], "relaxed_in": "r²SCAN+U (U = 3 eV on W)", "before_relaxation": {"source": "a calculated one from the Alexandria database", "space_group": "Pmmn", "origin_choice": 2, "cell": {"a": 6.527, "b": 8.139, "c": 6.901}, "sites": [["Cs", "4e", 0.25, 0.509, 0.2181], ["Li", "2a", 0.25, 0.25, 0.6419], ["W", "2b", 0.25, 0.75, 0.7172], ["F", "4e", 0.25, 0.0129, 0.7195], ["F", "4f", 0.5094, 0.25, 0.4953], ["F", "4f", 0.5282, 0.25, 0.0611]]}}, "notes_on_the_results": {"notes": ["The lowest orders that were compared lie within 1 meV per magnetic atom of each other, so in this method the crystal would order only below about 10 K, if at all, unless other pairs of spins couple more strongly.", "Through its 4 F, Li shares corners with 4 W. Through its 6 F, W shares corners with 4 Li. That count leaves out Cs.", "The lowest calculated mixture of competing phases rests on the fitted energy of W, with which that metal's compounds are usually off by 0.1 eV for each of its atoms, and seldom by over 0.3. Alloys and other metal-rich compounds of W are left out in r²SCAN+U, and one of them might lower the mixture.", "The magnetic order is undecided, since the lowest states are too close to rank with confidence.", "The gap depends on the order: in r²SCAN+U and on the same k-points, another state, with opposed spins and no net moment, has a gap that is 0.26 eV wider.", "Occupations of the d shells' natural orbitals, out of 1 for each spin, with U = 3 eV on W: W, majority 0.99 × 3, 0.22, 0.21 and minority 0.19 × 2, 0.09 × 3.", "The band gap is direct, at Γ. Both edges of the gap belong to the majority spin."]}, "run_times": {"relaxation_and_ground_state": ["The learned potential PET-MAD, first guess at the structure, which DFT may not use (20 atoms): 20 s on 4 vCPUs (AMD EPYC).", "r²SCAN+U single point, 9 runs: from 7 s (20 atoms, 3×3×3 k-mesh, light settings) to 36 s (40 atoms, 12 k-points, spin-polarised, light settings) on 4 vCPUs (Intel Xeon), summing to 3.2 min.", "r²SCAN+U single point, 6 runs (spin-polarised): from 7 s (40 atoms, 16 k-points, light settings) to 39 s (20 atoms, 120 k-points) on 16 vCPUs, summing to 1.7 min.", "r²SCAN+U relaxation (20 atoms, 36 k-points, spin-polarised, 7 steps): 20 s on 16 vCPUs (Intel Xeon).", "r²SCAN+U single point with band energies, 3 runs (20 atoms, spin-polarised): from 12 s (3×3×3 k-mesh, bands at 16 k-points) to 22 s (120 k-points, bands at 24 k-points) on 16 vCPUs (Intel Xeon), summing to 55 s.", "r²SCAN+U+SOC single point with band energies (20 atoms, 3×3×3 k-mesh, bands at 16 k-points): 19 s on 16 vCPUs (Intel Xeon).", "Together these used 67 vCPU-minutes."]}}